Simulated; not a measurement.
{"series": "Ru(dmbd)(CO)3* → Ru(CH3C(CH)C(CH2)CH3)(CO)3* + H* (dmbd is 2,3-dimethylbutadiene, C6H10) on Ru(10-15)", "what_changes": "the layer that covers the face", "about": "These values are gathered from the members' own records, and the series may have further members that aren't given here. A pair of members is compared in the methods that have both. The methods disagree on it if two put it in opposite orders, each by more than any stated margin, and it's otherwise too close to tell if one is within that margin. Signs are counted likewise. A percentage is null where the mean size is within the margin. Agreement between methods doesn't show that they're right.", "quantities": [{"quantity": "the top above the free molecule, in eV", "methods_and_checks": ["Plane-wave PAW DFT. rev-vdW-DF2 made the structures and vibrations, from starts that learned potentials proposed, and r²SCAN+rVV10, optB88-vdW and RPBE are single points on those structures. optB88-vdW is close kin to rev-vdW-DF2, so their agreement shows little. RPBE has no dispersion, so it binds large fragments too weakly, to the slab and to each other. A star marks what is adsorbed. Energies are electronic, with no zero-point energy unless they say so. PET-MAD ran with D3 dispersion. A covered cell keeps its whole layer, and no barrier to getting through that is counted. Against 15 barriers of small molecules on Ru, Rh, Ir and NiAl, derived from measurements (three are those of functionals that match molecular beams, one of them RPBE), the mean absolute error was 0.41 eV (46% of the mean size) in rev-vdW-DF2, 0.50 (55%) in r²SCAN+rVV10, 0.35 (39%) in optB88-vdW and 0.16 (18%) in RPBE. On average rev-vdW-DF2 put the 7 from the gas 0.56 eV (77%) too low, the 5 splittings on the surface 0.29 eV (31%) too low and the 3 recombinations 0.28 eV (22%) too high. In rev-vdW-DF2, 29 differences between them of over 0.2 eV (0.87 on average) were 58% off, and 86% had the right sign. So rev-vdW-DF2 missed our pass mark (0.2 eV and 25%, with differences under 50% off and 85% right in sign). RPBE met it. Trends between faces are barely tested. No measured case had a halogen, a precursor or a large ligand, or was on Mo or a silicide. That check is of clean faces. Among spectators only two values were checked, water's binding among O on Ru and CO's barrier to burning among O on Rh (with 0.44 of a layer, against the measured 0.5), and the mean absolute error was 0.18 eV (20% of the mean size) in rev-vdW-DF2, 0.33 (37%) in r²SCAN+rVV10, 0.18 (21%) in optB88-vdW and 0.27 (30%) in RPBE. These are too few for a pass."], "members": [{"member": "none", "rev-vdW-DF2": -4.25, "r²SCAN+rVV10": -4.98, "optB88-vdW": -4.04, "RPBE": -1.29}, {"member": "dmbd*, 2 in the cell, or 1.2 a nm² (dmbd is 2,3-dimethylbutadiene, C6H10)", "note": "Its own record lists doubts.", "rev-vdW-DF2": -3.65, "r²SCAN+rVV10": -4.33, "optB88-vdW": -3.36, "RPBE": -0.02}, {"member": "CO*, 10 in the cell, or 5.9 a nm²", "note": "Its own record lists doubts.", "rev-vdW-DF2": -3.64, "r²SCAN+rVV10": -4.41, "optB88-vdW": -3.52, "RPBE": 0.41}, {"member": "NH*, 10 in the cell, or 5.9 a nm²", "note": "Its own record lists doubts. ", "rev-vdW-DF2": -2.22, "r²SCAN+rVV10": -2.77, "optB88-vdW": -2.12, "RPBE": 0.59}, {"member": "O*, 10 in the cell, or 5.9 a nm²", "note": "Its own record lists doubts.", "rev-vdW-DF2": -1.98, "r²SCAN+rVV10": -2.51, "optB88-vdW": -1.71, "RPBE": 1.21}, {"member": "H*, 20 in the cell, or 11.8 a nm²", "note": "Its own record lists doubts.", "rev-vdW-DF2": -1.97, "r²SCAN+rVV10": -2.59, "optB88-vdW": -1.5, "RPBE": 1.48}], "agreement": {"margin": 0.05, "all methods but RPBE": {"on_each_member's_sign": {"agree": 6, "disagree": 0}, "on_each_pair's_order": {"agree": 13, "disagree": 1, "too_close_to_tell": 1}}, "all methods": {"on_each_member's_sign": {"agree": 1, "disagree": 4, "too_close_to_tell": 1}, "on_each_pair's_order": {"agree": 13, "disagree": 2}}, "r²SCAN+rVV10 against rev-vdW-DF2": {"on_each_member's_sign": {"agree": 6, "disagree": 0}, "on_each_pair's_order": {"agree": 13, "disagree": 0, "too_close_to_tell": 2}, "mean_difference": -0.647, "mean_absolute_difference_as_percent_of_the_mean_size": 21.9, "mean_absolute_difference_in_changes_between_members_as_percent_of_their_mean_size": 10.1}, "optB88-vdW against rev-vdW-DF2": {"on_each_member's_sign": {"agree": 6, "disagree": 0}, "on_each_pair's_order": {"agree": 13, "disagree": 0, "too_close_to_tell": 2}, "mean_difference": 0.243, "mean_absolute_difference_as_percent_of_the_mean_size": 8.2, "mean_absolute_difference_in_changes_between_members_as_percent_of_their_mean_size": 13.6}, "RPBE against rev-vdW-DF2": {"on_each_member's_sign": {"agree": 1, "disagree": 4, "too_close_to_tell": 1}, "on_each_pair's_order": {"agree": 13, "disagree": 0, "too_close_to_tell": 2}, "mean_difference": 3.35, "mean_absolute_difference_as_percent_of_the_mean_size": 113.4, "mean_absolute_difference_in_changes_between_members_as_percent_of_their_mean_size": 47.5}}}]}